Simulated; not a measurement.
{"formula": "Ti5MnIr6", "space_group": "P2/m", "property": "altermagnetism and spin splitting", "method": {"name": "r²SCAN", "program": "dft", "known_error": "Its classing of a given order agreed with a second analysis for all 137 antiferromagnets in our tests, so it is as sure as the calculated order and structure."}, "notes": ["In the calculated order, spins are opposed in all of the Mn–Mn pairs at 4.51 Å and in none at 5.86 Å. The real crystal's pattern can be another.", "The values leave out spin–orbit coupling.", "The remaining notes are on the crystal's structure and ground state.", "r²SCAN can give a metal moments that are too large, or that the real one lacks, and can choose the wrong order."], "structure": {"cell": {"a": 4.51, "b": 5.862, "c": 6.799, "beta": 100.19}, "sites": [["Ti", "1a", 0, 0, 0], ["Ti", "2m", 0.3121, 0, 0.6702], ["Ti", "2n", 0.3096, 0.5, 0.6783], ["Mn", "1b", 0, 0.5, 0], ["Ir", "2j", 0.5, 0.2485, 0], ["Ir", "4o", 0.1956, 0.2511, 0.3456]], "relaxed_in": "r²SCAN", "starting_structure": "a calculated one from the Alexandria database"}, "values": {"is_altermagnet": false, "largest_spin_moment_within_a_sphere_μB": 3.89}, "ground_state": {"method": "r²SCAN", "program": "dft", "energy_above_hull_meV_per_atom": 7, "magnetic_order": "antiferromagnetic"}, "notes_on_the_results": {"notes": ["It isn't an altermagnet, since a translation takes one spin's atoms to the other's, which makes the two spins' bands the same at every k-point. None of the orders that were searched is one."]}}